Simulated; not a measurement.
{"material": "amorphous SiO₂/largely crystalline HfO₂ with an oxide layer of 75% Nd and 25% Mo", "family": "dipole layers between amorphous silica and largely crystalline hafnia", "design": {"dopant": "Nd", "codopant": "Mo", "share": 25}, "added_cations_1e14_per_cm2": {"Mo": 1.81, "Nd": 5.44}, "method": "Learned potentials made this structure. NEP89 quenched the two films, and PET-MAD relaxed them, and then, with every mass set to 25 u, melted the middle of the stack at 5000 K, held it at 3200 K for 4.5 ps, cooled it to 1400 K in 9 ps and then to 100 K, and relaxed it. r²SCAN in our DFT code at 500 eV (PAW, Γ point, dipole correction) then relaxed it for up to 12 steps, towards 0.12 eV/Å. Atoms tagged 0 stayed where the potentials put them, and those tagged 2 moved as one body. The undoped stacks' and crystalline oxides' values were calculated beforehand in our DFT code, with the same PAW files. A threshold shift is the vacuum step of a blank, which is the same stack with a layer of HfO₂, less this stack's. The learned potential is poor for open 4f shells, so it melted La in place of Nd, and only the DFT relaxation tells the two apart. There Nd is trivalent, with its 4f electrons held in the core, so their levels are left out of the gap.", "check_against_measurements": "This method missed its check: for six elements, differences between mean shifts were 0.32 V off, where 0.25 was allowed and predicting no change gives 0.44. That supports a large change's direction, and not its size. The other quantities are unchecked. No measured shift was compared for Mo. No measured shift was compared for Nd.", "limits": "There is no silicon channel, gate metal or fixed charge, and the layer was put at the interface by hand. The potentials have no explicit long-range electrostatics. PET-MAD's energies favour large dipoles more than r²SCAN's do, so it probably exaggerates differences between layers. The slab's free faces can set its gap. The melt's height is fixed by an assumed volume for each oxide, which the added thickness mostly repeats.", "note": "This is one small glass. Its step scatters from glass to glass by 0.6 to 1.2 V, depending on the layer, so only the mean of many is a prediction. A state's shares are as our DFT code divides it among the atoms, and another division would give other shares.", "caution": "Some of these results are doubtful; see the notes after them.", "zero_of_the_shifts": "The blank only adds HfO₂ to HfO₂, which should shift nothing, yet its vacuum step lies 0.26 ± 0.05 V from that of the stack with no layer, for an unknown cause. So the zero of these shifts is unsure by about that much, and those from the blank were mostly more negative than the measured ones.", "threshold_shift_of_all_cells_V": {"mean": -0.444, "standard_error": 0.076, "cells": 126, "mean_from_the_stack_with_no_layer": -0.181}, "r2SCAN": {"vacuum_step_hafnia_less_silica_eV": -0.715, "slab_gap_eV": 2.34, "highest_filled_state_shares": {"O": 0.95, "Si": 0.0, "Hf": 0.05, "Nd": 0.0, "Mo": 0.0}, "lowest_empty_state_shares": {"O": 0.38, "Si": 0.0, "Hf": 0.02, "Nd": 0.02, "Mo": 0.57}, "threshold_shift_V": -0.877, "largest_force_left_eV_per_angstrom": 0.119, "dopants": {"Mo": {"effective_coordination_number": 4.34, "oxygen_bond_angstrom": 1.815, "share_of_its_oxygens_on_Si": 0.11, "share_of_its_oxygens_on_Hf": 0.67}, "Nd": {"effective_coordination_number": 5.74, "oxygen_bond_angstrom": 2.382, "share_of_its_oxygens_on_Si": 0.27, "share_of_its_oxygens_on_Hf": 0.69}}, "Si_O_Si_bridges": 44, "oxygens_on_one_Si": 8, "O_O_bonds": 0}, "structure_from_the_learned_potentials": {"cell_angstrom": [10.5, 10.5, 30.0], "elements": "O O O Si O Si O Si O O O Si Si O Si O Si O O Si O O O Si Si O O O Si Si O Si O Si O Si O Si O Si O O Si O Si O O O O Si O O O O O O O O O O Si O Si O Si O O O O O Si O O O O O Hf O Hf Hf Hf Hf O O O O Hf O O Hf O O Hf O O Hf O O Hf O O O Hf O O O O Hf O Hf Hf O O O Hf O Hf O Hf O Hf O O Hf O O O O O O O O O O Hf Hf O Hf O Hf O O Hf O O O O O O O Nd O O O Mo O Nd Mo Nd Nd O Nd O O O Nd O", "tags": "00010110010111000001011011011100011010101001101101001010110000110101000111112111221121212222221222112111212122122211121211122221211211212212211211111111111111111111111", "positions_angstrom": [[5.747, 2.725, 7.697], [1.735, 3.892, 5.728], [0.318, 4.396, 7.875], [6.275, 3.034, 9.164], [6.294, 5.914, 7.557], [5.992, 5.173, 10.909], [0.601, 3.772, 10.458], [0.259, 4.372, 6.247], [9.318, 0.576, 5.466], [1.479, 3.12, 12.901], [5.131, 6.697, 5.461], [0.718, 8.898, 11.87], [0.258, 5.007, 9.428], [9.657, 2.042, 12.172], [8.843, 1.992, 6.127], [10.344, 5.91, 5.844], [7.461, 5.685, 8.659], [9.013, 8.357, 6.106], [1.593, 8.544, 7.83], [8.706, 5.446, 11.752], [6.5, 4.325, 5.506], [4.191, 4.614, 14.074], [9.991, 9.877, 12.31], [5.953, 2.95, 6.108], [1.641, 7.887, 9.317], [7.271, 4.642, 11.774], [3.918, 0.04, 8.693], [9.358, 5.596, 10.217], [1.492, 6.886, 13.745], [4.345, 9.002, 9.028], [9.634, 3.344, 5.637], [9.035, 6.769, 6.308], [1.346, 0.962, 8.499], [0.171, 3.326, 12.015], [0.026, 10.195, 20.243], [6.416, 5.857, 5.927], [0.597, 8.66, 10.26], [2.049, 9.017, 6.348], [6.478, 1.579, 9.805], [10.226, 0.905, 8.53], [6.704, 6.322, 9.968], [4.352, 7.884, 7.8], [3.193, 3.701, 6.456], [1.304, 6.287, 9.364], [4.483, 5.993, 13.335], [0.735, 9.336, 5.49], [0.572, 7.373, 12.501], [3.164, 8.26, 9.933], [9.304, 1.963, 7.696], [6.247, 0.339, 10.823], [8.743, 6.346, 7.881], [9.842, 10.011, 7.803], [2.077, 9.524, 12.364], [4.4, 3.028, 5.543], [5.636, 9.402, 10.024], [3.531, 5.275, 6.937], [5.302, 3.934, 10.109], [5.261, 0.547, 12.058], [7.236, 1.981, 5.792], [2.794, 10.474, 6.455], [9.833, 9.723, 6.203], [7.792, 6.409, 5.353], [9.27, 0.606, 11.522], [7.73, 0.125, 11.448], [3.943, 6.858, 6.563], [9.782, 0.831, 10.031], [7.516, 4.09, 8.976], [6.962, 9.188, 13.803], [2.828, 7.73, 5.75], [3.059, 2.506, 7.578], [2.815, 0.906, 7.808], [5.541, 7.066, 13.838], [2.812, 0.464, 19.976], [9.281, 2.42, 20.934], [2.216, 2.779, 21.035], [2.161, 3.985, 16.547], [0.5, 5.563, 24.217], [8.587, 6.065, 17.641], [0.305, 9.672, 15.63], [0.649, 1.525, 20.453], [2.251, 8.227, 23.112], [7.499, 5.564, 24.217], [8.308, 6.84, 12.54], [9.676, 5.239, 20.229], [7.501, 6.816, 22.633], [5.814, 2.868, 21.006], [9.249, 8.227, 23.115], [9.57, 9.664, 17.166], [7.498, 4.092, 22.829], [5.747, 2.976, 23.119], [0.499, 9.342, 22.829], [9.248, 4.416, 24.644], [7.501, 0.311, 24.223], [7.497, 1.565, 22.641], [6.179, 8.594, 16.588], [0.5, 0.31, 24.223], [5.754, 9.664, 24.644], [2.25, 4.414, 24.646], [3.275, 4.977, 17.994], [2.312, 8.156, 20.922], [7.502, 9.345, 22.826], [9.839, 4.033, 17.679], [7.298, 7.206, 20.587], [7.416, 8.287, 18.844], [5.744, 1.608, 24.595], [9.131, 7.968, 20.93], [2.248, 6.856, 24.584], [0.952, 6.73, 20.405], [5.749, 6.859, 24.587], [3.998, 5.563, 24.215], [4.011, 2.092, 20.373], [3.996, 4.09, 22.827], [9.247, 9.662, 24.647], [9.251, 1.606, 24.595], [6.686, 6.863, 17.379], [2.372, 6.563, 17.142], [6.172, 10.14, 17.959], [2.247, 1.604, 24.598], [9.432, 9.113, 19.106], [5.747, 4.418, 24.641], [3.952, 9.308, 20.345], [4.135, 9.63, 14.481], [5.683, 8.232, 21.034], [2.247, 2.973, 23.122], [0.499, 6.815, 22.632], [4.0, 6.816, 22.631], [2.252, 9.661, 24.642], [1.838, 9.749, 16.81], [9.252, 6.857, 24.589], [0.56, 1.857, 18.535], [4.978, 5.893, 17.421], [0.499, 1.563, 22.64], [7.058, 0.841, 16.568], [7.701, 3.114, 18.919], [9.247, 2.975, 23.12], [2.499, 3.676, 14.524], [3.996, 1.564, 22.64], [5.752, 8.227, 23.112], [3.407, 2.042, 15.035], [4.002, 0.311, 24.222], [4.004, 9.343, 22.828], [1.356, 7.946, 14.959], [7.408, 1.714, 20.488], [0.499, 4.09, 22.83], [3.83, 3.072, 18.667], [9.768, 4.575, 12.577], [4.548, 0.326, 17.029], [1.177, 5.449, 14.397], [7.003, 5.646, 19.419], [4.493, 8.708, 18.636], [0.337, 6.105, 16.574], [0.197, 7.527, 18.775], [5.48, 0.482, 19.958], [7.998, 0.344, 19.122], [8.684, 4.666, 18.894], [0.215, 1.106, 15.531], [5.412, 0.857, 14.785], [7.698, 7.659, 14.125], [2.492, 1.458, 17.192], [9.128, 1.646, 17.162], [4.797, 5.828, 11.741], [4.239, 8.933, 12.4], [7.394, 6.462, 15.465], [9.24, 8.232, 14.798], [2.169, 5.466, 19.609], [3.665, 8.375, 16.363], [3.06, 6.845, 13.273]]}, "structure_after_r2SCAN": {"cell_angstrom": [10.5, 10.5, 30.0], "elements": "O O O Si O Si O Si O O O Si Si O Si O Si O O Si O O O Si Si O O O Si Si O Si O Si O Si O Si O Si O O Si O Si O O O O Si O O O O O O O O O O Si O Si O Si O O O O O Si O O O O O Hf O Hf Hf Hf Hf O O O O Hf O O Hf O O Hf O O Hf O O Hf O O O Hf O O O O Hf O Hf Hf O O O Hf O Hf O Hf O Hf O O Hf O O O O O O O O O O Hf Hf O Hf O Hf O O Hf O O O O O O O Nd O O O Mo O Nd Mo Nd Nd O Nd O O O Nd O", "tags": "00010110010111000001011011011100011010101001101101001010110000110101000111112111221121212222221222112111212122122211121211122221211211212212211211111111111111111111111", "positions_angstrom": [[5.747, 2.725, 7.697], [1.735, 3.892, 5.728], [0.318, 4.396, 7.875], [6.276, 3.027, 9.169], [6.294, 5.914, 7.557], [5.95, 5.181, 10.889], [0.568, 3.798, 10.47], [0.259, 4.372, 6.247], [9.318, 0.576, 5.466], [1.438, 3.149, 12.92], [5.131, 6.697, 5.461], [0.744, 8.955, 11.88], [0.229, 5.023, 9.432], [9.598, 2.092, 12.168], [8.843, 1.992, 6.127], [10.344, 5.91, 5.844], [7.461, 5.685, 8.659], [9.013, 8.357, 6.106], [1.593, 8.544, 7.83], [8.666, 5.496, 11.75], [6.5, 4.325, 5.506], [4.156, 4.717, 14.088], [10.032, 9.951, 12.328], [5.953, 2.95, 6.108], [1.629, 7.901, 9.329], [7.232, 4.685, 11.773], [3.918, 0.04, 8.693], [9.318, 5.616, 10.204], [1.512, 6.951, 13.778], [4.331, 8.996, 9.047], [9.634, 3.344, 5.637], [9.035, 6.769, 6.308], [1.346, 0.962, 8.499], [0.133, 3.368, 12.031], [0.122, 10.128, 20.236], [6.416, 5.857, 5.927], [0.6, 8.693, 10.271], [2.049, 9.017, 6.348], [6.466, 1.576, 9.825], [10.226, 0.905, 8.53], [6.669, 6.325, 9.947], [4.352, 7.884, 7.8], [3.193, 3.701, 6.456], [1.269, 6.305, 9.365], [4.456, 6.052, 13.265], [0.735, 9.336, 5.49], [0.575, 7.455, 12.554], [3.154, 8.252, 9.939], [9.304, 1.963, 7.696], [6.254, 0.331, 10.849], [8.743, 6.346, 7.881], [9.842, 10.011, 7.803], [2.114, 9.578, 12.333], [4.4, 3.028, 5.543], [5.601, 9.402, 10.066], [3.531, 5.275, 6.937], [5.292, 3.924, 10.088], [5.315, 0.547, 12.117], [7.236, 1.981, 5.792], [2.794, 10.474, 6.455], [9.833, 9.723, 6.203], [7.792, 6.409, 5.353], [9.275, 0.637, 11.52], [7.762, 0.088, 11.395], [3.943, 6.858, 6.563], [9.808, 0.862, 10.036], [7.516, 4.09, 8.976], [6.969, 9.269, 13.857], [2.828, 7.73, 5.75], [3.059, 2.506, 7.578], [2.815, 0.906, 7.808], [5.568, 7.128, 13.631], [2.904, 0.407, 19.991], [9.397, 2.347, 20.944], [2.334, 2.723, 21.026], [2.159, 4.006, 16.542], [0.621, 5.465, 24.206], [8.667, 6.045, 17.527], [0.357, 9.727, 15.643], [0.777, 1.45, 20.444], [2.372, 8.129, 23.101], [7.62, 5.466, 24.206], [8.305, 6.914, 12.498], [9.755, 5.221, 20.124], [7.622, 6.718, 22.622], [5.921, 2.804, 20.987], [9.37, 8.129, 23.104], [9.631, 9.716, 17.165], [7.619, 3.994, 22.818], [5.868, 2.878, 23.108], [0.62, 9.244, 22.818], [9.369, 4.318, 24.633], [7.622, 0.213, 24.212], [7.618, 1.467, 22.63], [6.168, 8.582, 16.613], [0.621, 0.212, 24.212], [5.875, 9.566, 24.633], [2.371, 4.316, 24.636], [3.348, 4.965, 17.98], [2.416, 8.088, 20.913], [7.623, 9.246, 22.815], [9.903, 3.998, 17.563], [7.425, 7.129, 20.561], [7.516, 8.244, 18.834], [5.866, 1.51, 24.584], [9.268, 7.888, 20.901], [2.369, 6.758, 24.574], [0.996, 6.726, 20.373], [5.87, 6.761, 24.576], [4.119, 5.465, 24.204], [4.11, 2.038, 20.338], [4.117, 3.992, 22.816], [9.368, 9.564, 24.636], [9.372, 1.508, 24.584], [6.742, 6.843, 17.35], [2.529, 6.555, 17.11], [6.242, 10.127, 17.966], [2.368, 1.506, 24.587], [9.522, 9.08, 19.084], [5.868, 4.32, 24.63], [4.057, 9.25, 20.371], [4.149, 9.593, 14.528], [5.818, 8.159, 21.023], [2.368, 2.875, 23.111], [0.62, 6.717, 22.621], [4.121, 6.718, 22.621], [2.373, 9.563, 24.631], [1.882, 9.828, 16.823], [9.373, 6.759, 24.578], [0.626, 1.816, 18.543], [5.092, 5.8, 17.449], [0.62, 1.465, 22.629], [7.098, 0.824, 16.578], [7.818, 3.064, 18.879], [9.368, 2.877, 23.11], [2.513, 3.692, 14.524], [4.118, 1.466, 22.629], [5.873, 8.129, 23.102], [3.48, 2.097, 15.052], [4.123, 0.213, 24.211], [4.125, 9.245, 22.818], [1.39, 7.968, 15.028], [7.529, 1.675, 20.477], [0.62, 3.992, 22.819], [3.851, 3.013, 18.632], [9.729, 4.622, 12.578], [4.574, 0.311, 17.068], [1.203, 5.496, 14.4], [7.109, 5.606, 19.349], [4.558, 8.649, 18.662], [0.477, 6.027, 16.605], [0.296, 7.513, 18.699], [5.581, 0.426, 19.944], [8.098, 0.314, 19.103], [8.76, 4.64, 18.792], [0.272, 1.166, 15.559], [5.428, 0.809, 14.892], [7.702, 7.723, 14.104], [2.525, 1.512, 17.177], [9.195, 1.617, 17.208], [4.693, 5.776, 11.672], [4.252, 8.993, 12.447], [7.337, 6.51, 15.393], [9.246, 8.263, 14.799], [2.185, 5.451, 19.554], [3.674, 8.466, 16.463], [3.056, 6.938, 13.229]]}, "notes_on_the_results": {"known_limit": "Where our DFT code holds a lanthanide's 4f shell in the core, it uses pslibrary's PAW files with an added f projector. That projector was set by agreement with VASP, so a repeat in VASP isn't wholly independent. "}, "run_times": ["melt and quench of 2 cells with the learned potential PET-MAD, 64 runs (167 atoms): 3,159 to 6,174 s each on 4 vCPUs (AMD EPYC).", "r²SCAN relaxation in our DFT code, 128 runs (167 atoms): 173 to 892 s each on 16 vCPUs (AMD EPYC, Intel Xeon).", "HSE06 single point in our DFT code, 4 runs (167 atoms): 528 to 905 s each on 16 vCPUs (AMD EPYC)."]}